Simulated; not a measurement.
{"series": "MoO(acac)* → Mo(acac)* + O* (acac is acetylacetonate, C5H7O2), on the clean faces of conductors", "what_changes": "the face", "about": "These values are gathered from the members' own records, and the series may have further members that aren't given here. A pair of members is compared in the methods that have both. The methods disagree on it if two put it in opposite orders, each by more than any stated margin, and it's otherwise too close to tell if one is within that margin. Signs are counted likewise. A percentage is null where the mean size is within the margin. Agreement between methods doesn't show that they're right.", "quantities": [{"quantity": "the reaction's energy, in eV", "methods_and_checks": ["Plane-wave PAW DFT. rev-vdW-DF2 made the structures and vibrations, from starts that learned potentials proposed, and r²SCAN+rVV10, optB88-vdW and RPBE are single points on those structures. optB88-vdW is close kin to rev-vdW-DF2, so their agreement shows little, and RPBE has no dispersion, so it binds large fragments too weakly. A star marks what is adsorbed. Each fragment is alone in its cell on a clean face, where a film that grows is crowded and rough. Energies are electronic, with no zero-point energy unless they say so. Against 9 binding energies of H, O and small molecules on Ru, Rh and Ir, derived from measurements, the mean absolute error was 0.33 eV (29% of the mean size) in rev-vdW-DF2, 0.49 (43%) in r²SCAN+rVV10, 0.33 (29%) in optB88-vdW and 0.29 (25%) in RPBE. In rev-vdW-DF2, all of them were too strong. RPBE's error is mostly that of NH₃ and two alkanes, which it binds too weakly or not at all. In rev-vdW-DF2, 7 differences between them of over 0.2 eV (0.61 on average) were 25% off, and 100% had the right sign. So rev-vdW-DF2 missed our pass mark (0.2 eV and 25%, with differences under 50% off and 85% right in sign). Trends between faces are barely tested. No measured case had a halogen, a precursor or a large ligand, or was on Mo or a compound. In all 26 whole reactions that were checked against tabulated enthalpies (of metal halides, carbonyls and RuO₄), all four methods put the way from the gaseous precursor to the film too far uphill, by a mean 1.6 to 1.9 eV a molecule (47% to 57% of the mean size). Their spread doesn't show this error, and how it's shared among the steps is unknown."], "members": [{"member": "Mo(110)", "rev-vdW-DF2": 0.27, "r²SCAN+rVV10": 0.31, "optB88-vdW": 0.24, "RPBE": 0.15}, {"member": "Mo(111)", "rev-vdW-DF2": 0.26, "r²SCAN+rVV10": 0.31, "optB88-vdW": 0.32, "RPBE": 0.37}, {"member": "Mo(321)", "rev-vdW-DF2": 0.38, "r²SCAN+rVV10": 0.4, "optB88-vdW": 0.39, "RPBE": 0.39}], "agreement": {"margin": 0.05, "all methods but RPBE": {"on_each_member's_sign": {"agree": 3, "disagree": 0}, "on_each_pair's_order": {"agree": 2, "disagree": 0, "too_close_to_tell": 1}}, "all methods": {"on_each_member's_sign": {"agree": 3, "disagree": 0}, "on_each_pair's_order": {"agree": 1, "disagree": 0, "too_close_to_tell": 2}}, "r²SCAN+rVV10 against rev-vdW-DF2": {"on_each_member's_sign": {"agree": 3, "disagree": 0}, "on_each_pair's_order": {"agree": 2, "disagree": 0, "too_close_to_tell": 1}, "mean_difference": 0.0367, "mean_absolute_difference_as_percent_of_the_mean_size": 12.1, "mean_absolute_difference_in_changes_between_members_as_percent_of_their_mean_size": 25.0}, "optB88-vdW against rev-vdW-DF2": {"on_each_member's_sign": {"agree": 3, "disagree": 0}, "on_each_pair's_order": {"agree": 2, "disagree": 0, "too_close_to_tell": 1}, "mean_difference": 0.0133, "mean_absolute_difference_as_percent_of_the_mean_size": 11.0, "mean_absolute_difference_in_changes_between_members_as_percent_of_their_mean_size": 75.0}, "RPBE against rev-vdW-DF2": {"on_each_member's_sign": {"agree": 3, "disagree": 0}, "on_each_pair's_order": {"agree": 1, "disagree": 0, "too_close_to_tell": 2}, "mean_difference": 0.0, "mean_absolute_difference_as_percent_of_the_mean_size": 26.4, "mean_absolute_difference_in_changes_between_members_as_percent_of_their_mean_size": 191.7}}}, {"quantity": "the barrier, as the rise from the reactants to the highest of them, the top and the products, in eV", "methods_and_checks": ["Plane-wave PAW DFT. rev-vdW-DF2 made the structures and vibrations, from starts that learned potentials proposed, and r²SCAN+rVV10, optB88-vdW and RPBE are single points on those structures. optB88-vdW is close kin to rev-vdW-DF2, so their agreement shows little, and RPBE has no dispersion, so it binds large fragments too weakly. A star marks what is adsorbed. Each fragment is alone in its cell on a clean face, where a film that grows is crowded and rough. Energies are electronic, with no zero-point energy unless they say so. Against 15 barriers of small molecules on Ru, Rh, Ir and NiAl, derived from measurements (three are those of functionals that match molecular beams, one of them RPBE), the mean absolute error was 0.41 eV (46% of the mean size) in rev-vdW-DF2, 0.50 (55%) in r²SCAN+rVV10, 0.35 (39%) in optB88-vdW and 0.16 (18%) in RPBE. On average rev-vdW-DF2 put the 7 from the gas 0.56 eV (77%) too low, the 5 splittings on the surface 0.29 eV (31%) too low and the 3 recombinations 0.28 eV (22%) too high. In rev-vdW-DF2, 29 differences between them of over 0.2 eV (0.87 on average) were 58% off, and 86% had the right sign. So rev-vdW-DF2 missed our pass mark (0.2 eV and 25%, with differences under 50% off and 85% right in sign). RPBE met it. Trends between faces are barely tested. No measured case had a halogen, a precursor or a large ligand, or was on Mo or a silicide. In all 26 whole reactions that were checked against tabulated enthalpies (of metal halides, carbonyls and RuO₄), all four methods put the way from the gaseous precursor to the film too far uphill, by a mean 1.6 to 1.9 eV a molecule (47% to 57% of the mean size). Their spread doesn't show this error, and how it's shared among the steps is unknown."], "members": [{"member": "Mo(110)", "rev-vdW-DF2": 0.96, "r²SCAN+rVV10": 1.03, "optB88-vdW": 0.93, "RPBE": 0.88}, {"member": "Mo(111)", "rev-vdW-DF2": 0.86, "r²SCAN+rVV10": 1.01, "optB88-vdW": 0.87, "RPBE": 0.6}, {"member": "Mo(321)", "rev-vdW-DF2": 0.88, "r²SCAN+rVV10": 0.97, "optB88-vdW": 0.88, "RPBE": 0.84}], "agreement": {"margin": 0.05, "all methods but RPBE": {"on_each_member's_sign": {"agree": 3, "disagree": 0}, "on_each_pair's_order": {"agree": 0, "disagree": 0, "too_close_to_tell": 3}}, "all methods": {"on_each_member's_sign": {"agree": 3, "disagree": 0}, "on_each_pair's_order": {"agree": 0, "disagree": 0, "too_close_to_tell": 3}}, "r²SCAN+rVV10 against rev-vdW-DF2": {"on_each_member's_sign": {"agree": 3, "disagree": 0}, "on_each_pair's_order": {"agree": 1, "disagree": 0, "too_close_to_tell": 2}, "mean_difference": 0.103, "mean_absolute_difference_as_percent_of_the_mean_size": 11.5, "mean_absolute_difference_in_changes_between_members_as_percent_of_their_mean_size": 80.0}, "optB88-vdW against rev-vdW-DF2": {"on_each_member's_sign": {"agree": 3, "disagree": 0}, "on_each_pair's_order": {"agree": 1, "disagree": 0, "too_close_to_tell": 2}, "mean_difference": -0.00667, "mean_absolute_difference_as_percent_of_the_mean_size": 1.5, "mean_absolute_difference_in_changes_between_members_as_percent_of_their_mean_size": 40.0}, "RPBE against rev-vdW-DF2": {"on_each_member's_sign": {"agree": 3, "disagree": 0}, "on_each_pair's_order": {"agree": 1, "disagree": 0, "too_close_to_tell": 2}, "mean_difference": -0.127, "mean_absolute_difference_as_percent_of_the_mean_size": 14.1, "mean_absolute_difference_in_changes_between_members_as_percent_of_their_mean_size": 220.0}}}]}